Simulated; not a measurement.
{"property": "capture of carriers at a defect's level", "host": "wurtzite ZnO", "formula": "ZnO", "space_group": "P6_3mc", "defect": "Sb on a site of Zn", "symbol": "Sb_Zn", "level": "(+3/+2)", "method": "Every value is calculated by DFT, and not measured, in our plane-wave PAW DFT code. Each is under its method's name: the screened hybrid HSE06; DD-r²SCAN, which is r²SCAN with a share of 1/ε∞ = 0.229 of unscreened exact exchange; the middle-range hybrid HISS; or plain r²SCAN, whose gap is too narrow. The cell has 140 sites, on r²SCAN's lattice, with one mean-value k-point and smooth cutoffs centred on 510 eV (HSE06 and HISS) and 540 eV (DD-r²SCAN and r²SCAN). Each charge's start came from a search of many sites, shapes and spins in r²SCAN and HSE06. HSE06 relaxed those starts. To find two states that a downhill path joins, one charge's structure is then given the other charge and relaxed. Each method relaxed both states at those spins, and followed each along the line through the minima, with closed shells kept unpolarised. Lower electronic states were searched for at both minima's structures, and not at the other points. The points take a looser SCF tolerance than the default, which moved a test's energy by under 0.2 meV. Where the carrier leaves its orbital on the defect, the difference of the two curves is extended as a straight line. Levels have Kumagai and Oba's correction (Phys. Rev. B 89, 195205), and count from that method's own band edges. The ions beyond the cell are added, as a second vibration that a point charge displaces, to the relaxation energies, Huang–Rhys factors, light, barriers and cross-sections. Cross-sections follow Alkauskas, Yan and Van de Walle (Phys. Rev. B 90, 075202), on each method's anharmonic curves. All take HSE06's electron–phonon coupling with the bands within 26 meV of the edge, uncorrected for the cell's charge, and a point charge's Sommerfeld factor at HSE06's harmonic mean mass. That analysis is by our own code. There is no spin–orbit coupling, dispersion term, vibrational entropy or narrowing of the gap by vibrations.", "lab_check": {"result": "This kind missed most of the marks that were set before it was compared with measurements. Only its levels passed. The figures are HSE06's, mostly for Si, Ge and GaN, and no gate oxide or silicon nitride was checked.", "levels": "Passed in HSE06 and DD-r²SCAN, and missed in the other two. 55 of 57 were found, and missed by 0.13 eV on average (10% of the gap), and by up to 0.67. DD-r²SCAN's missed by 0.13, HISS's by 0.18 and r²SCAN's by 0.28. Differences within a host missed by 0.14 eV, which is 90% of their mean size, though those over 0.2 eV had the right sign in 93% of pairs. The only three in oxides (Ga₂O₃ and ZnO) were all about 0.4 eV too shallow (34 to 71% of their depth). HSE06's gaps of GaN and AlN are 8% too narrow, and the other hybrids' 5 to 16% too wide. Oxides' gaps may be further off.", "relaxation_energies": "Missed. 20 were too large by 0.17 eV on average (53% of the measured mean), as an offset and not a factor, and the other hybrids' were larger still. In GaN about 0.07 eV of that comes from how the measured ones are defined. Changes within a host were good to 28%, and those over 0.1 eV had the right sign in 96% of pairs. Ten phonon energies were 37% too low, largely as they leave out the ions beyond the cell.", "light": "Missed. All 16 energies were too low, by 0.45 eV on average (17%; DD-r²SCAN's missed by 12% and HISS's by 11%) and by up to 1.3 in ZnO, though changes over 0.2 eV within a host all had the right sign. Ten widths in GaN were within 11% on average, but their order was unreliable.", "cross_sections": "Missed badly. 30 of 44 got a value. The 16 that release under three times their relaxation energy were off by a median factor of 10, and by up to 10⁵. The other 14 were off by a median factor of about 6,000, and by up to 10¹⁰ or more, nearly all too low, as were all 7 at attractive centres.", "barriers": "Missed. The cross-sections' own had a value for only 11, which missed by 0.02 eV on average, or as much as their size. Of the 16 classical barriers on the curves, 8 were under 0.1 eV, and the rest were 0.12 to 2.3 eV. So a high barrier or a small cross-section here doesn't show that the real capture is slow."}, "known_error": "A random sample, of 69 levels of 25 defects, was repeated in HSE06 in a cell about twice as large, at one k-point. In gaps over 2 eV the levels moved by 0.3% of the gap on average, the relaxation energies by 1.5% of their mean and the barriers by 5% of theirs. In narrower gaps those were 1.3%, 7% and 27%, the last mostly in a few cases. Cross-sections typically moved under twofold, but at worst by over 10⁵ (in Ge). By the later, fuller set of those repeats, about one in nine distances between the minima, and one in seven Huang–Rhys factors, moved by 10% or more. Searching 26 crossings in all coordinates changed their barriers by about 20% of their mean, and lowered 5 by over 0.1 eV. In a small cell, VASP's HSE06 repeated 172 sums of the two relaxation energies to 0.3% of their mean in the wider gaps, and to 0.5% in the narrower. In one more it ended in another electronic state, and was 55% higher. A barrier that rests on an extended curve is rough. Searching 47 defects again, with three times the random moves, found a state that was over 0.1 eV lower at 5 of their 154 stable charges (3%), all in oxides.", "definitions": "Q is the mass-weighted distance along the straight line from the higher charge's minimum (x = 0) to the lower's (x = 1). A charge's relaxation energy is its energy at the other's structure above its own minimum. Its phonon energy is from the cell's curvature along Q about that minimum, and its Huang–Rhys factor counts the phonons in its relaxation. A barrier on the curves is the least classical energy at which the two states meet, with the carrier at its band's edge. Tunnelling or a crossing off the line can make a real activation energy far lower, and a repulsive centre's field adds to it. Marcus's is (released − λ)²/4λ, for the mean relaxation energy λ, where the two are within twofold. A capture is inverted if it releases more than the final charge's relaxation energy. Light's energies are vertical ones, between the level and that band's edge. They're given where they lie in the gap and both charges keep the carrier on the defect, and don't show that it glows. A width is at half height, for a Gaussian. It takes one vibration along the line for all those in the cell, and so is narrower than they would give wherever soft and stiff ones both take part. A cross-section is for direct capture by many phonons alone, into one final structure, and is the coefficient over √(3kT/m), with the density-of-states mass. It leaves out capture through excited or hydrogen-like states, other vibrations, Auger capture and light, so a real one can be far larger. The carrier is taken to be in its band, though many oxides trap holes by themselves. A host's atom between the sites, with an empty site beside it, has sometimes just swung aside by about 1 Å, with its bonds whole. A small v is a vacancy.", "notes_with_values_in_HSE06_unless_they_name_another_method": ["Some of these results are doubtful; see the notes after them."], "band_gap_eV": {"HSE06": 2.54, "DD-r²SCAN": 3.35, "HISS": 3.46, "r²SCAN": 1.26}, "level_above_valence_band_eV": {"HSE06": 1.22, "DD-r²SCAN": 1.7, "HISS": 1.93, "r²SCAN": 0.24}, "distance_between_the_minima_u½Å": {"HSE06": 1.64, "DD-r²SCAN": 2.57, "HISS": 1.74, "r²SCAN": 1.58}, "longest_move_of_an_atom_Å": {"HSE06": 0.11, "DD-r²SCAN": 0.16, "HISS": 0.13, "r²SCAN": 0.12}, "part_of_each_relaxation_energy_from_ions_beyond_the_cell_eV": 0.21, "states": [{"charge": 3, "net_spin_μB": 0, "structure_in_HSE06": "One Sb lies on a 4-fold site of Zn, with 4 O at 1.89 to 1.90 Å.", "relaxation_energy_eV": {"HSE06": 0.96, "DD-r²SCAN": 1.16, "HISS": 1.15, "r²SCAN": 0.77}, "phonon_energy_meV": {"HSE06": 51, "DD-r²SCAN": 36, "HISS": 54, "r²SCAN": 48}, "Huang_Rhys_factor": {"HSE06": 18.0, "DD-r²SCAN": 29.0, "HISS": 20.0, "r²SCAN": 15.0}}, {"charge": 2, "net_spin_μB": 1, "structure_in_HSE06": "One Sb lies on a 4-fold site of Zn, with 4 O at 1.99 Å.", "relaxation_is_a_rough_one_from_an_extended_curve_in": "HSE06, DD-r²SCAN, HISS and r²SCAN", "relaxation_energy_eV": {"HSE06": 0.78, "DD-r²SCAN": 0.85, "HISS": 0.92, "r²SCAN": 0.65}, "phonon_energy_meV": {"HSE06": 44, "DD-r²SCAN": 31, "HISS": 46, "r²SCAN": 40}, "Huang_Rhys_factor": {"HSE06": 16.0, "DD-r²SCAN": 24.0, "HISS": 18.0, "r²SCAN": 14.0}}], "electron_capture": {"reaction": "Sb_Zn(+3) + e⁻ → Sb_Zn(+2)", "centre": "attractive", "energy_released_eV": {"HSE06": 1.33, "DD-r²SCAN": 1.65, "HISS": 1.53, "r²SCAN": 1.02}, "barrier_rests_on_an_extended_curve_in": "HSE06, DD-r²SCAN, HISS and r²SCAN", "barrier_on_the_curves_eV": {"r²SCAN": 0.06}, "Marcus's_barrier_eV": {"HSE06": 0.06, "DD-r²SCAN": 0.1, "HISS": 0.06, "r²SCAN": 0.03}, "absorbed_light_that_frees_the_carrier_eV": {"HSE06": 2.29, "DD-r²SCAN": 2.81, "HISS": 2.68}, "doubts_on_the_cross_section": "A value over 1.7e-13 cm² passes what s-wave scattering allows at 300 K, so it only shows that the capture is very fast.", "direct_multiphonon_cross_section_at_300_K_cm²": {"HSE06": 1e-12, "DD-r²SCAN": 1.2e-13, "HISS": 8.7e-13, "r²SCAN": 3.4e-12}, "its_range_among_the_hybrids_in_decades": 0.9, "in_HSE06": {"coupling_eV_per_u½Å": 0.38, "coupling_taken_at": "Sb_Zn(+2)", "Sommerfeld_factor_at_300_K": 27.0, "coefficient_at_300_K_cm³_per_s": 2.4e-05, "cross_section_cm²": {"150 K": 1.4e-12, "450 K": 1e-12}, "its_activation_energy_near_300_K_eV": 0.0}}, "hole_capture": {"reaction": "Sb_Zn(+2) + h⁺ → Sb_Zn(+3)", "centre": "repulsive", "energy_released_eV": {"HSE06": 1.22, "DD-r²SCAN": 1.7, "HISS": 1.93, "r²SCAN": 0.24}, "barrier_on_the_curves_eV": {"HSE06": 0.02, "DD-r²SCAN": 0.06, "r²SCAN": 0.09}, "Marcus's_barrier_eV": {"HSE06": 0.03, "DD-r²SCAN": 0.12, "HISS": 0.19, "r²SCAN": 0.08}, "emitted_light_eV": {"HSE06": 0.26, "DD-r²SCAN": 0.54, "HISS": 0.78}, "its_width_at_0_K_eV": {"HISS": 0.59}, "no_cross_section": "No usable electron–phonon coupling was obtained."}, "agreement_between_methods": {"the_level_lies": {"in the gap's lower half": "HSE06 and r²SCAN", "in the gap's upper half": "DD-r²SCAN and HISS"}, "the_lower_barrier_on_the_curves_is": {"the hole's": "HSE06 and DD-r²SCAN", "neither, within 0.05 eV or both too high": "HISS and r²SCAN"}, "the_electron's_capture_is": {"inverted": "HSE06, DD-r²SCAN, HISS and r²SCAN"}, "the_hole's_capture_is": {"inverted": "HSE06, DD-r²SCAN and HISS", "not inverted": "r²SCAN"}, "range_of_λ_among_the_hybrids_as_percent_of_its_mean": 17}, "atoms_in_HSE06": {"orbital_that_takes_the_carrier": "By Löwdin's projections at x = 0.5 and one k-point, which can make like atoms differ, it has 29% on Sb1 (mostly s), 9% on O2 (mostly p), 9% on O1 (mostly p), 9% on O3 (mostly p) and 8% on O4 (mostly p), and 7% on the half of the atoms that is furthest from the defect.", "bonds_and_near_distances_that_change_most_Å_from_+3_to_+2": ["O2–Sb1 1.885 → 1.990", "O1–Sb1 1.885 → 1.987", "O3–Sb1 1.885 → 1.986", "O4–Sb1 1.898 → 1.987", "O2–Zn2 2.164 → 2.078", "O1–Zn1 2.165 → 2.080"], "columns": "atom | place at x = 0, in Å from the defect's middle | move to x = 1, in Å | moments at x = 0 and 1, in μB | Bader charges likewise", "nearest_atoms": ["Sb1 | 0.00 0.00 0.00 | 0.00 -0.01 0.02 | 0.00 0.23 | 2.87 2.42", "O1 | 1.56 0.90 -0.54 | 0.08 0.05 -0.03 | 0.00 0.14 | -1.26 -1.27", "O2 | 0.00 -1.81 -0.54 | 0.00 -0.10 -0.03 | 0.00 0.14 | -1.26 -1.27", "O3 | -1.56 0.90 -0.54 | -0.07 0.05 -0.02 | 0.00 0.14 | -1.26 -1.27", "O4 | 0.00 0.00 1.90 | 0.00 0.00 0.11 | 0.00 0.11 | -1.27 -1.28", "Zn1 | 1.64 2.97 0.11 | 0.00 -0.04 -0.01 | 0.00 0.01 | 1.31 1.31", "Zn2 | -1.75 -2.91 0.10 | 0.04 0.02 -0.01 | 0.00 0.01 | 1.31 1.31"]}, "curves_in_HSE06": {"columns": "x | Q in u½Å | the cell's energy in eV above its own minimum, of Sb_Zn(+3) | of Sb_Zn(+2). Brackets mark a point that the curve leaves out, as one charge's electrons are changing their state there or before it, and a dash one that wasn't obtained.", "points": ["-1.59 | -2.60 | 2.624 | –", "-1.20 | -1.97 | 1.421 | (2.420)", "-0.81 | -1.33 | 0.619 | (1.576)", "-0.42 | -0.68 | 0.154 | (0.991)", "0.00 | 0.00 | 0.000 | (0.541)", "0.25 | 0.41 | 0.051 | 0.320", "0.50 | 0.82 | 0.200 | 0.148", "0.75 | 1.23 | 0.436 | 0.038", "1.00 | 1.64 | 0.751 | 0.000", "1.48 | 2.43 | 1.552 | 0.145", "1.98 | 3.25 | 2.569 | 0.598", "2.50 | 4.11 | (3.683) | 1.391", "3.07 | 5.04 | – | 2.575"]}, "host_crystal": {"primitive_cell_Å": ["3.2354 0.0000 0.0000", "-1.6177 2.8020 0.0000", "0.0000 0.0000 5.2115"], "supercell_matrix": [[2, 4, -1], [1, -3, -1], [-4, -3, -1]], "nearest_image_Å": 12.4, "means_over_directions_in_r²SCAN": {"optical_permittivity": 4.36, "static_permittivity": 9.08, "mean_longitudinal_optical_phonon_meV": 70}, "masses_of_one_band_and_valley_in_HSE06": {"electron": {"density_of_states": 0.25, "harmonic_mean": 0.25}, "hole": {"density_of_states": 1.7, "harmonic_mean": 0.7}}}, "notes_on_the_results": {"notes_with_values_in_HSE06_unless_they_name_another_method": ["This Sb_Zn(+3) lies 0.46 eV above the lowest that was found at that charge, and so is metastable. The level between the two charges' lowest states is at 1.67 eV from the valence band's edge.", "Sb_Zn(+2) is never the lowest charge (a negative U), by at least 0.15 eV: +3 and +1 are equal at 1.52 eV from the valence band's edge."]}, "run_times": ["HSE06 relaxation and search for lower electronic states in our DFT code, 3 runs (140 atoms): 374 to 453 s each on 32 vCPUs (AMD EPYC, Intel Xeon).", "HSE06 relaxation and search for lower electronic states in our DFT code (140 atoms): 19 s on one H100.", "HSE06 in our DFT code: both charges' relaxations, the points of both curves, and the searches for lower electronic states (140 atoms): 143 s on one H100.", "HSE06 relaxation of the perfect supercell, and band edges in the primitive cell, in our DFT code (140 atoms): 13 s on one H200.", "HSE06 electron–phonon couplings with the band edges in our DFT code (140 atoms): 109 s on one H100.", "DD-r²SCAN in our DFT code: both charges' relaxations, the points of both curves, and the searches for lower electronic states (140 atoms): 190 s on one H100.", "DD-r²SCAN relaxation of the perfect supercell, and band edges in the primitive cell, in our DFT code (140 atoms): 17 s on one H200.", "HISS in our DFT code: both charges' relaxations, the points of both curves, and the searches for lower electronic states (140 atoms): 183 s on one H100.", "HISS relaxation of the perfect supercell, and band edges in the primitive cell, in our DFT code (140 atoms): 26 s on one H200.", "r²SCAN in our DFT code: both charges' relaxations, the points of both curves, and the searches for lower electronic states (140 atoms): 688 s on 32 vCPUs (AMD EPYC 9755).", "r²SCAN relaxation of the perfect supercell, and band edges in the primitive cell, in our DFT code (140 atoms): 12 s on 32 vCPUs (AMD EPYC)."]}